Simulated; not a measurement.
{"formula": "SrSi", "space_group": "Cmcm", "property": "surface energy and work function", "of": {"face": "(0 1 0)", "termination": "Sr, with Si at 0.85 Å beneath it as cut"}, "method": {"name": "r²SCAN on a slab", "program": "dft", "known_error": "In our r²SCAN tests, work functions were 0.2 eV too low on average and up to 0.7 (37 faces of 16 crystals), and five elements' mean surface energies within 21% of measurement; compounds' are untested."}, "notes": ["The surface stress is rough: in our test on one face of a metal, it went from 0.8 to 1.9 N/m with the mesh and the thickness.", "The cut breaks 20.5 Sr–Sr (4.04 Å) and 10.2 Sr–Si (3.37 Å) bonds per nm², for the two new faces together.", "The slab is bare and stoichiometric. A learned potential (PET-OMat) chose its cut and starting positions, from which r²SCAN relaxed it. A reconstruction may have been missed, and no other thickness was tried."], "caution": "Some of these results are doubtful; see the notes after them.", "structure": {"cell": {"a": 4.825, "b": 11.321, "c": 4.054}, "sites": [["Sr", "4c", 0, 0.1385, 0.25], ["Si", "4c", 0, 0.4363, 0.25]], "relaxed_in": "r²SCAN", "starting_structure": "a measured one from the Crystallography Open Database", "slab": {"atoms": 12, "thickness_A": 17.0, "surface_cell": {"a": 4.05, "b": 4.83, "gamma": 90.0}}}, "values": {"surface_energy_J_per_m2": 0.45, "work_function_eV": 1.64, "tensile_surface_stress_averaged_over_directions_N_per_m": 0.9, "outer_atoms_move_out_from_slab_middle_A": {"Sr": -0.03}}, "ground_state": {"method": "r²SCAN", "program": "dft", "energy_above_hull_meV_per_atom": 0, "magnetic_order": "none"}, "notes_on_the_results": {"notes": ["Those differ slightly, which adds to the error of any difference between the runs, and can by itself fail a check."]}, "run_times": {"this_property": ["The learned potential PET-OMat, first guess at the structure, which DFT may not use (4 atoms): 8 s on 4 vCPUs (Intel Xeon).", "The learned potential PET-OMat, screening and relaxations of candidate slabs, 3 runs (at most 112 atoms): from 34 s (1 face) to 56 s (12 faces) on 16 vCPUs (AMD EPYC), summing to 2.1 min.", "r²SCAN relaxation in a fixed cell, 4 runs (cell with vacuum, 4 steps): from 13 s (12 atoms, 72 k-points) to 59 s (32 atoms, 24 k-points) on 16 vCPUs (AMD EPYC), summing to 1.7 min.", "r²SCAN single point, 4 runs: from 12 s (12 atoms, 168 k-points, cell with vacuum) to 60 s (32 atoms, 54 k-points, cell with vacuum) on 16 vCPUs (AMD EPYC), summing to 1.7 min.", "r²SCAN single point, 3 runs (4 atoms): from 21 s (2,304 k-points) to 29 s (1,890 k-points) on 4 vCPUs (AMD EPYC), summing to 73 s.", "r²SCAN single point (16 atoms, 126 k-points, cell with vacuum): 21 s on 16 vCPUs (AMD EPYC).", "Together these used 98 vCPU-minutes.", "These runs were for 4 cuts of its faces together."]}}